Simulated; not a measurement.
{"formula": "Sr2HoReO6", "space_group": "Fm-3m", "property": "magnetic ground state among collinear orders", "method": {"name": "r²SCAN", "program": "our DFT code", "known_error": "On oxides and halides that come out as metals without a U in our tests, it told rightly whether a magnet has a net moment or is an antiferromagnet in 25 of 44, and gave moments to 32 of 38 that have no magnetic order. Its competing phases and elements may have used one too. Put on one zero, their energies agreed within 0.13 meV per atom in nine of ten, but about one magnetic run in fifty ended in another state."}, "notes": ["The moments are spins alone, and a site's is that within a sphere whose radius is about 0.4 of its atom's shortest bond. That holds only a third to three quarters of a 4d or 5d ion's spin.", "The values with spin–orbit coupling rest on a further run, with no atom moved and the spins started along c. All the others leave it out. That run, and the one without it on the same k-points, are VASP's in r²SCAN, since our DFT code can't add it with our PAW files that hold 4f electrons in the core. VASP's hold them there too.", "The polarisation is averaged over about 0.1 eV.", "Ho is calculated as trivalent, with its 4f electrons held in the core, so their moment and levels are left out. Its PAW file is pslibrary's, regenerated with an added f projector that was set by agreement with VASP.", "Without a U, r²SCAN can turn an insulating oxide or halide with moments into a metal.", "The ground state's values with spin–orbit coupling are our DFT code's without it, plus the changes that VASP finds in r²SCAN, since our DFT code can't add it with our PAW files that hold 4f electrons in the core.", "The magnetic orders were compared without spin–orbit coupling, which is strong on Re, and can change which is lowest.", "r²SCAN can give a metal moments that are too large, or that the real one lacks, and can choose the wrong order."], "caution": "Some of these results are doubtful; see the notes after them.", "structure": {"cell": {"a": 8.247}, "sites": [["Sr", "8c", 0.25, 0.25, 0.25], ["Ho", "4a", 0, 0, 0], ["Re", "4b", 0.5, 0.5, 0.5], ["O", "24e", 0.2639, 0, 0]], "relaxed_in": "r²SCAN", "starting_structure": "a calculated one from the Materials Project"}, "values": {"magnetic_order_without_4f_moments": "ferromagnetic", "kind_of_order_is_decided_in_this_method": true, "net_moment_without_4f_moments_μB_per_formula_unit": 2.0, "magnetisation_without_4f_moments_T": 0.17, "site_moments_without_4f_moments_μB": {"Re": 0.91, "O": 0.03}, "spin_polarisation_at_fermi_level_percent_without_4f_moments": 100, "whole_band_gap_of_the_insulating_spin_eV": 3.15, "with_spin_orbit": {"sizes_of_spin_moments_without_4f_moments_μB": {"Re": 0.89}, "net_spin_moment_without_4f_moments_μB_per_formula_unit": 1.93}, "without_it_on_the_same_k_points": {"sizes_of_spin_moments_without_4f_moments_μB": {"Re": 0.92}, "net_spin_moment_without_4f_moments_μB_per_formula_unit": 2.0}, "list_of_orders": [{"order": "parallel spins", "energy_meV_per_magnetic_atom": 0}, {"order": "spins opposed in half of the Re–Re pairs at 5.83 Å", "energy_meV_per_magnetic_atom": 9.7}, {"order": "spins opposed in 2/3 of the Re–Re pairs at 5.83 Å", "energy_meV_per_magnetic_atom": 52}]}, "ground_state": {"method": "r²SCAN", "program": "our DFT code", "energy_above_hull_meV_per_atom": 52}, "notes_on_the_results": {"notes": ["By their coarse meshes of k-points, the list's energies can be several meV off.", "This is the lowest state found from 12 collinear starts. The list's distances and energies, per Re, are from rougher runs with fewer k-points, on one structure close to the final one.", "It is a half-metal, with its gap in the minority spin.", "Spin–orbit coupling takes the ground state's density of states at the Fermi level from 0.34 to 0.26 per eV per atom."]}}